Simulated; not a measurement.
{"formula": "BaHf2F11", "space_group": "Ibam", "property": "surface energy and work function", "of": {"face": "(0 1 0)", "termination": "F, with 2 F at 0.25 Å beneath it as cut"}, "method": {"name": "r²SCAN on a slab", "program": "dft", "known_error": "In our r²SCAN tests on four faces of Fe and Ni, work functions were 0.25 to 1.0 eV too low, and Fe's mean surface energy matched measurement; other magnets' are untested."}, "notes": ["The slab was started in the crystal's magnetic order, and no other was tried at the face.", "The surface stress is rough: in our test on one face of a metal, it went from 0.8 to 1.9 N/m with the mesh and the thickness.", "The cut breaks 12.6 Hf–F (2.01 to 2.15 Å) bonds per nm², for the two new faces together.", "The slab is bare and stoichiometric. A learned potential (PET-OMat) chose its cut and starting positions, from which r²SCAN relaxed it, with its middle held. A reconstruction may have been missed, and no other thickness was tried.", "The values leave out spin–orbit coupling.", "The remaining notes are on the crystal's structure and ground state.", "r²SCAN can give a metal moments that are too large, or that the real one lacks, and can choose the wrong order."], "caution": "Some of these results are doubtful; see the notes after them.", "values": {"surface_energy_J_per_m2": 0.29, "work_function_eV": null, "tensile_surface_stress_averaged_over_directions_N_per_m": 0.2, "outer_atoms_move_out_from_slab_middle_A": {"F": 0.18}}, "structure": {"cell": {"a": 7.806, "b": 10.411, "c": 12.194}, "sites": [["Ba", "4a", 0, 0, 0.25], ["Hf", "8j", 0.1269, 0.3214, 0], ["F", "4d", 0.5, 0, 0], ["F", "8j", 0.1351, 0.718, 0], ["F", "16k", 0.1002, 0.1945, 0.1234], ["F", "16k", 0.2471, 0.0813, 0.3833]], "relaxed_in": "r²SCAN", "starting_structure": "a calculated one from the Alexandria database", "slab": {"atoms": 56, "thickness_A": 10.4, "surface_cell": {"a": 7.81, "b": 12.19, "gamma": 90.0}}}, "ground_state": {"method": "r²SCAN", "program": "dft", "energy_above_hull_meV_per_atom": 106, "magnetic_order": "ferromagnetic", "kind_of_order_is_decided_in_this_method": false}, "notes_on_the_results": {"notes": ["The crystal has next to no gap, but the slab has one of 1.26 eV, and its Fermi level is taken at the middle of that. So its levels are unreliable, and aren't given as values.", "By its gap, even the slab's middle seems to have lost the crystal's carriers. So the surface energy and stress may depend on the slab's thickness, and needn't be a thick crystal's.", "Relaxing forms new Hf–F bonds of 2.09 Å in place of severed ones.", "It moves F atoms by up to 3.4 Å, so the values are of a face that has rearranged, and may no longer end as it was cut.", "Relaxed in a learned potential, the crystal itself gains a little by distorting, which may have lowered this surface energy by up to 0.02 J/m².", "The atoms of so soft a crystal can stay where the learned potential left them, with forces under the limit, so the outer atoms' moves are unsure.", "Another cut of this face gives 0.34 J/m².", "The remaining notes are on the crystal's structure and ground state.", "The magnetic order is undecided, since a rougher run with opposed spins, which are slight within the atomic spheres, ended near or below parallel spins and wasn't followed up.", "The ground state's Fermi level lies about 0.1 eV below a gap of about 7.5 eV, with 2 holes between them for every 28 atoms. The crystal's carriers and moments are those of holes in its anions' p bands. A functional without exact exchange spreads such holes too far, and so can a hybrid on the same symmetric structure. A real crystal would probably trap them, on single anions or in bonds between two, and not be a magnetic metal."]}, "run_times": {"this_property": ["The learned potential PET-OMat, first guess at the structure, which DFT may not use (28 atoms): 10 s on 4 vCPUs (AMD EPYC).", "The learned potential PET-OMat, screening and relaxations of candidate slabs, 6 runs: from 14 s (at most 96 atoms) to 16 min (at most 96 atoms, 11 faces) on 16 vCPUs, summing to 39 min.", "r²SCAN relaxation in a fixed cell, 4 runs (spin-polarised, cell with vacuum): from 3.0 min (56 atoms, 15 k-points, 22 steps) to 39 min (112 atoms, 9 k-points, 12 steps) on 16 vCPUs, summing to 81 min.", "r²SCAN single point, 7 runs (spin-polarised): from 2.3 min (28 atoms, 462 k-points) to 36 min (112 atoms, 20 k-points, cell with vacuum) on 16 vCPUs, summing to 72 min.", "r²SCAN single point with band energies (56 atoms, 35 k-points, bands at 14 k-points, spin-polarised, cell with vacuum): 4.6 min on 16 vCPUs (Intel Xeon).", "Together these used 53 vCPU-hours.", "These runs were for 4 cuts of its faces together."]}}